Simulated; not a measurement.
{"formula": "La2MoO6", "space_group": "I-42m", "property": "infrared spectrum", "method": {"name": "r²SCAN, from the harmonic vibrations at Γ and the Born charges", "program": "dft", "known_error": "In our tests of r²SCAN on 200 measured infrared and Raman lines of 41 crystals, half of the frequencies were within 1.6% and nine in ten within 7%, soft ones worst, but no intensity was compared with a measurement."}, "notes": ["By symmetry, the optical modes are 3A1 + 2B1, seen in Raman spectra alone; 4B2 + 7E, seen in both Raman and infrared spectra; and A2, seen in neither.", "The lines are at their harmonic, transverse frequencies. Stability away from Γ wasn't calculated. Only some are described one by one, mostly the strongest. Intensities are areas, averaged over directions and for a mole of the formula as it's written. A relative one has the largest as 100, and is null where symmetry forbids the line. Brackets give the direction of the field that is absorbed. Only the main shares of the kinetic energy are given. A line with no motion named may still stretch bonds.", "The remaining notes are on the crystal's structure and ground state.", "A real form can lie above another if it is made at high pressure or temperature. DFT can also misrank two forms, as r²SCAN puts rutile above anatase, and hcp Co above bcc.", "In a wide-gap oxide of Ti, V, Nb, Ta, Mo or W, the gap in r²SCAN is typically 0 to 15% below the measured edge of absorption, by our tests."], "caution": "Some of these results are doubtful; see the notes after them.", "structure": {"cell": {"a": 4.288, "c": 16.214}, "sites": [["La", "4e", 0, 0, 0.3202], ["Mo", "2a", 0, 0, 0], ["O", "4d", 0, 0.5, 0.25], ["O", "8i", 0.231, 0.231, 0.0662]], "relaxed_in": "r²SCAN", "starting_structure": "a calculated one from the Materials Project"}, "values": {"infrared_active_lines": 11, "strongest_line_cm-1": 798, "its_intensity_km_per_mol": 2868, "total_intensity_km_per_mol": 8730, "highest_polar_longitudinal_frequency_cm-1": 967, "lines": [{"frequency_cm-1": 48, "symmetry": "E (⊥ c)", "relative_intensity": 2, "raman_active": true, "kinetic_energy": "O 47%, La 28%, Mo 25%"}, {"frequency_cm-1": 140, "symmetry": "E (⊥ c)", "relative_intensity": 6, "raman_active": true, "kinetic_energy": "La 72%, O 25%"}, {"frequency_cm-1": 164, "symmetry": "B2 (∥ c)", "relative_intensity": 13, "raman_active": true, "kinetic_energy": "La 36%, O 33%, Mo 31%", "motion": "shifts MoO₄ groups"}, {"frequency_cm-1": 256, "symmetry": "E (⊥ c)", "relative_intensity": 2, "raman_active": true, "kinetic_energy": "O 68%, Mo 30%", "motion": "bends MoO₄ groups"}, {"frequency_cm-1": 276, "symmetry": "E (⊥ c)", "relative_intensity": 92, "raman_active": true, "kinetic_energy": "O 90%", "motion": "stretches La–O"}, {"frequency_cm-1": 401, "symmetry": "B2 (∥ c)", "relative_intensity": 33, "raman_active": true, "kinetic_energy": "O 94%", "motion": "stretches La–O"}, {"frequency_cm-1": 798, "symmetry": "E (⊥ c)", "relative_intensity": 100, "raman_active": true, "kinetic_energy": "O 80%, Mo 20%", "motion": "stretches Mo–O antisymmetrically"}, {"frequency_cm-1": 881, "symmetry": "B2 (∥ c)", "relative_intensity": 54, "raman_active": true, "kinetic_energy": "O 79%, Mo 21%", "motion": "stretches Mo–O antisymmetrically"}, {"frequency_cm-1": 954, "symmetry": "A1", "relative_intensity": null, "raman_active": true, "kinetic_energy": "O 100%", "motion": "stretches Mo–O symmetrically"}], "all_absorbing_lines_cm-1": [48, 104, 140, 164, 256, 276, 308, 380, 401, 798, 881], "their_relative_intensities": [2, 1, 6, 13, 2, 92, 1, 0, 33, 100, 54]}, "ground_state": {"method": "r²SCAN", "program": "dft", "energy_above_hull_meV_per_atom": 84, "magnetic_order": "none"}, "notes_on_the_results": {"notes": ["The second strongest line, at 276 cm⁻¹, is 92% as strong as the strongest, so a small error could make them change places.", "The Born charges, as means over directions and each element's atoms, are 4.37 for La, 4.28 for Mo and −2.17 for O.", "In this method a strain lowers the structure's energy, so it is mechanically unstable, and these values are for it undistorted.", "The remaining notes are on the crystal's structure and ground state.", "The crystal lies 84 meV per atom above another structure of this formula, one from the Materials Project in space group I4_1/acd."]}, "run_times": {"this_property": ["r²SCAN DFPT Γ-point phonons, permittivity and Born charges with their ground state (9 atoms, 64 k-points): 81 s on 16 vCPUs (AMD EPYC)."]}}